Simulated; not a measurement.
{"formula": "Sn5O(PO4)6", "space_group": "R-3", "property": "effective masses", "method": {"name": "r²SCAN without spin–orbit coupling or phonons, as the bare bands' conductivity masses, averaged over each edge's carriers at 300 K", "program": "The DFT code and BoltzTraP2 26.3.1", "known_error": "We have no test on bands as narrow as its holes', whose masses depend strongly on the functional, and whose real carriers often hop as small polarons, while in our tests the electrons' masses of 12 semiconductors were 8% off HSE06's."}, "notes": ["A carrier's mass is the harmonic mean over directions.", "The distance to the next band is the least at one k-point, among the states within 0.1 eV of the edge.", "The remaining notes are on the crystal's structure and ground state.", "The gap in r²SCAN is typically 20 to 30% too narrow, by our tests."], "structure": {"cell": {"a": 8.389, "c": 26.364}, "sites": [["Sn", "3a", 0, 0, 0], ["Sn", "6c", 0, 0, 0.1739], ["Sn", "6c", 0, 0, 0.4287], ["P", "18f", 0.0269, 0.2939, 0.9103], ["O", "3b", 0, 0, 0.5], ["O", "18f", 0.0363, 0.8027, 0.4035], ["O", "18f", 0.0858, 0.8661, 0.7805], ["O", "18f", 0.087, 0.8587, 0.1285], ["O", "18f", 0.0848, 0.2278, 0.9566]], "relaxed_in": "r²SCAN", "starting_structure": "a calculated one from the Materials Project"}, "values": {"electron_mass_mₑ": 1.1, "electron_masses_by_direction_mₑ": {"in the ab plane": 0.98, "along c": 1.2}, "electron_density_of_states_mass_mₑ": 0.98, "effective_density_of_conduction_states_at_300_K_per_cm3": 2.4e+19, "conduction_bottom_at": "Γ", "distance_to_the_next_conduction_band_eV": 1.25, "hole_mass_mₑ": 8.7, "hole_masses_by_direction_mₑ": {"in the ab plane": 9.6, "along c": 7.2}, "hole_density_of_states_mass_mₑ": 11, "effective_density_of_valence_states_at_300_K_per_cm3": 9.3e+20, "valence_top_at": "Γ", "distance_to_the_next_valence_band_eV": 0.0}, "ground_state": {"method": "r²SCAN", "program": "dft", "energy_above_hull_meV_per_atom": 58, "magnetic_order": "none"}, "notes_on_the_results": {"notes": ["Two bands meet at the valence top, to within 5 meV."]}, "run_times": {"this_property": ["r²SCAN single point with band energies, 5 runs (36 atoms, 25 k-points): from 14 s (bands at 19 k-points) to 2.5 min (bands at 320 k-points) on 16 vCPUs (AMD EPYC), summing to 4.6 min.", "BoltzTraP2, band interpolation and Boltzmann transport (36 atoms, 10 bands, 208 irreducible k-points): 4 s on 4 vCPUs (AMD EPYC).", "Together these used 74 vCPU-minutes."]}}